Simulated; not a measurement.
{"formula": "BaAuSn2", "space_group": "Cmcm", "property": "orbital make-up of the electronic states", "method": {"name": "r²SCAN, with Löwdin's projections of the states", "program": "our DFT code", "known_error": "In our tests on 61 crystals, our DFT code and VASP agreed within 0.05 eV on a centre and 1 point on a share nine times in ten, but another choice of orbitals often changes a share by 10 to 60% of itself, and typically moves a centre by 0.1 eV, or by 0.3 for an early metal's d and 0.7 for a metal's p."}, "notes": ["Our DFT code projects the states on free atoms' orbitals, made orthogonal by Löwdin's method, and our own script averages over energy, so counts and shares are approximate.", "A shell's centre is the mean energy of the middle 80% of its filled states, over all its element's atoms, and its marks are the means around their 10% and 90% points. Its count includes its share of the bonds, so a formally empty shell has one too.", "Energies are from the Fermi level, and states are counted down to −12 eV, or −17 for Ba 5p, Sn 5s and Sn 5p. A shell may have gaps between its marks, so its centre is a mean and needn't be a level. Weight in a distant band can pull a mark far out, and the centre too.", "Densities of states are of both spins, and are converged to about 5%, except beside narrow peaks and in dips. Those at the Fermi level are averaged over about 0.1 eV, so beside a steep edge they take in its tail.", "The rest of the states lies in shells that aren't named, such as most elements' outer s, or in no orbital, as between the atoms. Most metals' empty p shells aren't projected on, so their neighbours' counts and shares take in part of that weight.", "The empty d shell of Ba is projected on for the shares, and not for the counts.", "The d shell of Ba is wide enough to take in part of the neighbours' states, so its weight at the Fermi level can be too high.", "These states are calculated without spin–orbit coupling, which would split Au 5d, Ba 5p and Sn 5p."], "structure": {"cell": {"a": 4.932, "b": 19.897, "c": 4.797}, "sites": [["Ba", "4c", 0, 0.1085, 0.25], ["Au", "4c", 0, 0.3224, 0.25], ["Sn", "4c", 0, 0.4599, 0.25], ["Sn", "4c", 0, 0.7503, 0.25]], "relaxed_in": "r²SCAN", "starting_structure": "a calculated one from the Alexandria database"}, "values": {"filled_shells": {"Ba 5p": {"electrons_per_atom": 6.0, "centre_eV": -13.88, "lower_mark_eV": -14.0, "upper_mark_eV": -13.5}, "Au 5d": {"electrons_per_atom": 9.6, "centre_eV": -5.03, "lower_mark_eV": -6.0, "upper_mark_eV": -3.8}, "Sn 5s": {"electrons_per_atom": 1.6, "centre_eV": -7.3, "lower_mark_eV": -9.4, "upper_mark_eV": -2.5}, "Sn 5p": {"electrons_per_atom": 3.1, "centre_eV": -2.62, "lower_mark_eV": -6.8, "upper_mark_eV": -0.6}}, "states_at_the_fermi_level_per_eV_per_atom": 0.35, "mean_states_per_eV_per_atom_in_ranges_from_the_fermi_level": {"−1.5 to 0 eV": 0.52, "−0.3 to 0 eV": 0.35, "0 to 0.3 eV": 0.4, "0 to 1.5 eV": 0.36}, "shares_at_the_fermi_level_percent": {"Sn 5p": 54, "Ba 5d": 26, "Au 5d": 7, "Sn 5s": 7, "the rest": 6}, "states_at_the_fermi_level_per_eV_per_atom_of_its_element": {"Ba 5d": 0.35, "Au 5d": 0.1, "Sn 5s": 0.046, "Sn 5p": 0.37}}, "ground_state": {"method": "r²SCAN", "program": "our DFT code", "energy_above_hull_meV_per_atom": 0, "magnetic_order": "none"}, "notes_on_the_results": {"notes": ["Within 1.5 eV of the Fermi level the density of states, per eV and atom and averaged over about 0.1 eV, is highest (0.71) at −0.95 eV. It stays above half of that from −2.78 to −0.18 eV, which reaches beyond those 1.5 eV. Within 1.5 eV of the Fermi level it is lowest (0.19) at +0.70 eV."]}, "run_times": {"this_property": ["Our DFT code, r²SCAN single point with density of states, 2 runs (8 atoms, 8×8×8 k-mesh, 14×14×14 k-mesh for the density of states): 42 to 46 s each on 16 vCPUs (AMD EPYC).", "Of these, the runs added for the analysis of the shells (methods run: r²SCAN) used 11 vCPU-minutes.", "Of these, the runs added for the analysis of the Fermi level (methods run: r²SCAN) used 12 vCPU-minutes.", "A calculation may also rest on runs that weren't added for it."]}}